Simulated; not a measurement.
{"formula": "YbFeO3", "space_group": "Pnma", "property": "formation and cohesive energy", "units": {"formation energy": "eV per atom", "cohesive energy": "eV per atom"}, "notes": ["The measured volume is a single paper's, mostly at room temperature, and other papers' can differ from it by 1 or 2%.", "These energies are for 0 K, without zero-point motion, and without spin–orbit coupling unless their method names it.", "The starting structure is a measured one from the Crystallography Open Database, with 20 atoms in the primitive cell.", "The ground states with a U are in r²SCAN+U (U = 2.5 eV on Fe) and PBE+U (U = 3.5 eV on Fe).", "Each ground state has the lowest of a few collinear magnetic orders, which needn't be the real crystal's.", "A method without structure_from relaxed the crystal itself. Its time sums all of its runs on this crystal, with any search of magnetic orders. A method with structure_from starts from that ground state, whose runs its time leaves out, and so does one with relaxed_again_from, which then relaxes the crystal by its own method. Runs on elements and free atoms, which many crystals share, are mostly left out too. Machines differ, so like runs' times can differ severalfold. K-points are counted before symmetry."], "notes_on_several_methods": [{"methods": ["LDA", "BLYP", "PBE", "PBEsol", "revPBE", "RPBE", "PBE+D3", "revPBE+D3"], "note": "The ground state's runs didn't search the filling of the open d or f shell, so a state of lower energy, perhaps with a gap, may have been missed."}, {"methods": ["r²SCAN", "r²SCAN+D3", "r²SCAN+D4", "r²SCAN+rVV10", "r²SCAN+rVV10, corrected for spin–orbit coupling", "r²SCAN, corrected for spin–orbit coupling", "r²SCAN+U", "r²SCAN+U, corrected for spin–orbit coupling"], "note": "r²SCAN binds trivalent Yb too weakly, by about 0.6 eV for each Yb atom beyond its usual error, and a compound of divalent Yb too weakly as well, in our tests against measurement. It also puts Yb's filled 4f levels too high, which narrows the gap of a compound of divalent Yb or closes it."}], "calculated": {"the local density approximation": [{"method": "LDA", "program": "dft", "notes": ["Its PAW files were made for PBE, and in tests two programs' LDA formation energies typically differed by 0.01 eV per atom, and by 0.02 in oxides."], "values": {"formation energy": -2.514}, "volume_above_measured_percent": -12.8, "magnetic_order": "ferromagnetic", "vCPU_hours": 48, "longest_run": "LDA relaxation (40 atoms, 108 k-points, spin-polarised, 7 steps): 25 min on 16 vCPUs (Intel Xeon)"}], "GGAs": [{"method": "BLYP", "program": "dft", "values": {"formation energy": -2.232}, "volume_above_measured_percent": 4.9, "magnetic_order": "antiferromagnetic", "vCPU_hours": 85, "longest_run": "BLYP relaxation (40 atoms, 96 k-points, spin-polarised, 16 steps): 53 min on 16 vCPUs (Intel Xeon)"}, {"method": "PBE", "program": "dft", "values": {"formation energy": -2.137}, "volume_above_measured_percent": -2.3, "magnetic_order": "ferromagnetic", "vCPU_hours": 62, "longest_run": "PBE relaxation (40 atoms, 96 k-points, spin-polarised, 14 steps): 37 min on 16 vCPUs (Intel Xeon)"}, {"method": "PBEsol", "program": "dft", "values": {"formation energy": -2.254}, "volume_above_measured_percent": -7.1, "magnetic_order": "ferromagnetic", "vCPU_hours": 67, "longest_run": "PBEsol single point (40 atoms, 240 k-points, spin-polarised): 47 min on 32 vCPUs (Intel Xeon)", "notes_on_the_results": {"notes": ["Its formation energy is from fcc Yb (space group Fm-3m), hcp Fe (space group P6_3/mmc, antiferromagnetic in PBEsol, unlike the real metal; PBEsol puts this form 37 meV per atom lower than bcc Fe) and O₂ molecules."]}}, {"method": "revPBE", "program": "dft", "values": {"formation energy": -1.97}, "volume_above_measured_percent": 3.2, "magnetic_order": "antiferromagnetic, undecided", "vCPU_hours": 461, "longest_run": "revPBE relaxation (80 atoms, 48 k-points, spin-polarised, 14 steps): 7.0 h on 32 vCPUs (AMD EPYC)"}, {"method": "RPBE", "program": "dft", "values": {"formation energy": -1.955}, "volume_above_measured_percent": 4.6, "magnetic_order": "ferrimagnetic, undecided", "vCPU_hours": 49, "longest_run": "RPBE relaxation (40 atoms, 96 k-points, spin-polarised, 19 steps): 30 min on 16 vCPUs (AMD EPYC)"}], "GGAs with dispersion forces": [{"method": "PBE+D3", "program": "dft", "values": {"formation energy": -2.228}, "volume_above_measured_percent": -4.2, "magnetic_order": "ferromagnetic", "vCPU_hours": 174, "longest_run": "PBE+D3 relaxation (40 atoms, 96 k-points, spin-polarised, 13 steps): 3.0 h on 32 vCPUs (Intel Xeon)"}, {"method": "revPBE+D3", "program": "dft", "values": {"formation energy": -2.145}, "volume_above_measured_percent": -3.7, "magnetic_order": "ferromagnetic", "vCPU_hours": 75, "longest_run": "revPBE+D3 relaxation (40 atoms, 96 k-points, spin-polarised, 11 steps): 69 min on 32 vCPUs (AMD EPYC)"}], "meta-GGAs": [{"method": "r²SCAN", "program": "dft", "values": {"formation energy": -2.577, "cohesive energy": 5.62}, "volume_above_measured_percent": -0.6, "magnetic_order": "antiferromagnetic, undecided", "vCPU_hours": 108, "longest_run": "r²SCAN single point (20 atoms, 90 k-points, spin-polarised, light settings): 41 min on 16 vCPUs (Intel Xeon)"}, {"method": "r²SCAN+D3", "program": "dft", "values": {"formation energy": -2.619}, "volume_above_measured_percent": -1.4, "magnetic_order": "antiferromagnetic, undecided", "vCPU_hours": 225, "longest_run": "r²SCAN+D3 relaxation (20 atoms, 192 k-points, spin-polarised, 10 steps): 77 min on 32 vCPUs (Intel Xeon)"}, {"method": "r²SCAN+D4", "program": "dft", "values": {"formation energy": -2.628}, "volume_above_measured_percent": -1.2, "magnetic_order": "antiferromagnetic, undecided", "vCPU_hours": 215, "longest_run": "r²SCAN+D4 relaxation (20 atoms, 192 k-points, spin-polarised, 19 steps): 1.7 h on 32 vCPUs (AMD EPYC)"}, {"method": "r²SCAN+rVV10", "program": "dft", "values": {"formation energy": -2.65, "cohesive energy": 5.79}, "volume_above_measured_percent": -1.5, "magnetic_order": "antiferromagnetic, undecided", "vCPU_hours": 342, "longest_run": "r²SCAN+rVV10 relaxation (20 atoms, 192 k-points, spin-polarised, 22 steps): 2.8 h on 32 vCPUs (Intel Xeon)"}, {"method": "r²SCAN+rVV10, corrected for spin–orbit coupling", "program": "dft", "structure_from": "r²SCAN+rVV10", "spin_orbit_shift_from": {"formation energy": "r²SCAN+rVV10+SOC"}, "values": {"formation energy": -2.673}, "vCPU_hours": 15, "longest_run": "r²SCAN+rVV10+SOC single point with band energies (20 atoms, 72 k-points, with a search for the band edges over many further k-points): 37 min on 16 vCPUs (Intel Xeon)"}, {"method": "r²SCAN, corrected for spin–orbit coupling", "program": "dft", "structure_from": "r²SCAN", "spin_orbit_shift_from": {"formation energy": "r²SCAN+SOC"}, "values": {"formation energy": -2.6}, "vCPU_hours": 40, "longest_run": "r²SCAN+SOC single point with band energies (20 atoms, 60 k-points, with a search for the band edges over many further k-points): 50 min on 32 vCPUs (Intel Xeon)"}], "functionals with a Hubbard U": [{"method": "PBE+U", "program": "dft", "is_fitted_to_such_measurements": true, "notes": ["PBE binds trivalent Yb too weakly, by about 1 eV for each Yb atom beyond its usual error, in our tests against measurement. It also puts Yb's filled 4f levels too high, which narrows the gap of a compound of divalent Yb or closes it.", "The reference energies of O₂, F₂, Cl₂ and each metal with a U, and most values of U, were fitted to measured formation enthalpies, which may have included this crystal's."], "values": {"formation energy": -2.439}, "volume_above_measured_percent": 3.5, "magnetic_order": "ferrimagnetic", "vCPU_hours": 116, "longest_run": "PBE+U relaxation (20 atoms, 180 k-points, spin-polarised, 17 steps): 3.1 h on 16 vCPUs (Intel Xeon)"}, {"method": "r²SCAN+U", "program": "dft", "is_fitted_to_such_measurements": true, "notes": ["The reference energies of O₂, F₂, Cl₂ and each metal with a U, and most values of U, were fitted to measured formation enthalpies, which may have included this crystal's."], "values": {"formation energy": -2.633}, "volume_above_measured_percent": 0.3, "magnetic_order": "ferrimagnetic, undecided", "vCPU_hours": 54, "longest_run": "r²SCAN+U single point (20 atoms, 200 k-points, spin-polarised): 22 min on 16 vCPUs (Intel Xeon)"}, {"method": "r²SCAN+U, corrected for spin–orbit coupling", "program": "dft", "structure_from": "r²SCAN+U", "spin_orbit_shift_from": {"formation energy": "r²SCAN+U+SOC"}, "is_fitted_to_such_measurements": true, "notes": ["The reference energies of O₂, F₂, Cl₂ and each metal with a U, and most values of U, were fitted to measured formation enthalpies, which may have included this crystal's."], "values": {"formation energy": -2.657}, "vCPU_hours": 4.1, "longest_run": "r²SCAN+U+SOC single point with band energies (20 atoms, 60 k-points, bands at 20 k-points): 16 min on 16 vCPUs (Intel Xeon)"}], "hybrid functionals": [{"method": "B3LYP", "program": "dft", "values": {"formation energy": -2.601}, "volume_above_measured_percent": 2.7, "magnetic_order": "antiferromagnetic, undecided", "vCPU_hours": 245, "longest_run": "B3LYP relaxation (20 atoms, 54 k-points, spin-polarised, 6 steps): 2.8 h on 16 vCPUs (Intel Xeon)"}, {"method": "HSE06", "program": "dft", "values": {"formation energy": -2.577}, "volume_above_measured_percent": 0.0, "magnetic_order": "antiferromagnetic, undecided", "vCPU_hours": 208, "longest_run": "HSE06 relaxation (20 atoms, 54 k-points, spin-polarised, 6 steps): 3.5 h on 16 vCPUs (AMD EPYC)"}, {"method": "HSE06+D3", "program": "dft", "values": {"formation energy": -2.68}, "volume_above_measured_percent": -2.1, "magnetic_order": "antiferromagnetic, undecided", "vCPU_hours": 453, "longest_run": "HSE06+D3 relaxation (20 atoms, 54 k-points, spin-polarised, 5 steps): 4.1 h on 16 vCPUs (Intel Xeon)"}, {"method": "HSEsol", "program": "dft", "values": {"formation energy": -2.664}, "volume_above_measured_percent": -2.6, "magnetic_order": "antiferromagnetic, undecided", "vCPU_hours": 230, "longest_run": "HSEsol relaxation (20 atoms, 54 k-points, spin-polarised, 6 steps): 2.9 h on 16 vCPUs (AMD EPYC)"}, {"method": "PBE0", "program": "dft", "values": {"formation energy": -2.596}, "volume_above_measured_percent": 0.0, "magnetic_order": "antiferromagnetic, undecided", "vCPU_hours": 226, "longest_run": "PBE0 relaxation (20 atoms, 54 k-points, spin-polarised, 6 steps): 2.4 h on 16 vCPUs (AMD EPYC)"}, {"method": "HSE06, corrected for spin–orbit coupling", "program": "dft", "structure_from": "HSE06", "spin_orbit_shift_from": {"formation energy": "r²SCAN+SOC"}, "values": {"formation energy": -2.6}, "vCPU_hours": 12, "longest_run": "r²SCAN+SOC single point with band energies (20 atoms, 72 k-points, with a search for the band edges over many further k-points): 32 min on 16 vCPUs (Intel Xeon)"}]}, "without_a_value": [{"methods": ["r²SCANh", "r²SCAN0"], "why": "It gave no result. The electrons did not reach self-consistency."}]}